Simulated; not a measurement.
{"formula": "CaAgGe2", "space_group": "P2_1/m", "property": "plasma frequency and Fermi velocity", "method": {"name": "r²SCAN", "program": "The DFT code and BoltzTraP2 26.3.1", "known_error": "In our tests on 28 metals, its plasma frequencies missed the measured ones by 13% in the median and were mostly too high, most of all in the magnets Fe and FeSn, at 1.7 and 2.6 times the measured."}, "notes": ["BoltzTraP2 interpolated the bands from 891 irreducible k-points. The sums over the Fermi surface are at 300 K, without spin–orbit coupling. The plasma frequency is Drude's, unscreened. All electrons are taken to have one mean free path λ, which isn't calculated. Correlations that make electrons heavier are left out."], "values": {"plasma_frequency_eV": 3.85, "rms_fermi_velocity_1e5_m_per_s": 7.15, "resistivity_times_mean_free_path_1e-16_ohm_m2": 24.5, "lowest_plasma_frequency_eV": 3.3, "highest_plasma_frequency_eV": 4.22, "resistivity_times_mean_free_path_along_best_axis_1e-16_ohm_m2": 20.3, "resistivity_times_mean_free_path_along_worst_axis_1e-16_ohm_m2": 31.4}, "structure": {"cell": {"a": 4.407, "b": 4.25, "c": 9.294, "beta": 102.61}, "sites": [["Ca", "2e", 0.1289, 0.25, 0.2137], ["Ag", "2e", 0.7582, 0.25, 0.5012], ["Ge", "2e", 0.3351, 0.25, 0.669], ["Ge", "2e", 0.3666, 0.25, 0.935]], "relaxed_in": "r²SCAN", "starting_structure": "a calculated one from the Alexandria database"}, "ground_state": {"method": "r²SCAN", "program": "dft", "energy_above_hull_meV_per_atom": 40, "magnetic_order": "none"}, "notes_on_the_results": {"notes": ["The plasma frequency is 4.22 eV along b, 3.96 at 6° from a and 3.30 at 6° from the normal to the ab plane, with a root mean square of 3.85. On their own k-mesh, these sums have 0.24 states per eV and atom at the Fermi level.", "The resistivity times λ is 20.3 × 10⁻¹⁶ Ω m² along b, 24.1 at 2° from the normal to the bc plane and 31.4 at 2° from c, with a harmonic mean of 24.5.", "The remaining notes are on the crystal's structure and ground state.", "Another structure of this formula, one from Alexandria in space group Pnma, lies 6 meV per atom below the crystal."]}, "run_times": {"this_property": ["r²SCAN single point with band energies, 5 runs (8 atoms, 270 k-points): from 11 s (bands at 130 k-points) to 36 s (bands at 891 k-points) on 16 vCPUs (Intel Xeon), summing to 99 s.", "BoltzTraP2, band interpolation and Boltzmann transport, 3 runs (8 atoms, 3 bands): from 5 s (130 irreducible k-points) to 6 s (891 irreducible k-points) on 4 vCPUs (AMD EPYC), summing to 16 s.", "Together these used 27 vCPU-minutes."]}}